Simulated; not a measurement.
{"material": "amorphous SiO₂/largely crystalline HfO₂ with an oxide layer of 75% Yb and 25% Sr", "family": "dipole layers between amorphous silica and largely crystalline hafnia", "design": {"dopant": "Yb", "codopant": "Sr", "share": 25}, "added_cations_1e14_per_cm2": {"Sr": 1.81, "Yb": 5.44}, "method": "Learned potentials made this structure. NEP89 quenched the two films, and PET-MAD relaxed them, and then, with every mass set to 25 u, melted the middle of the stack at 5000 K, held it at 3200 K for 4.5 ps, cooled it to 1400 K in 9 ps and then to 100 K, and relaxed it. r²SCAN in VASP at 420 eV (PAW, Γ point, dipole correction) then relaxed it for up to 12 steps, towards 0.12 eV/Å. Atoms tagged 0 stayed where the potentials put them, and those tagged 2 moved as one body. A threshold shift is the vacuum step of a blank, which is the same stack with a layer of HfO₂, less this stack's. The learned potential is poor for open 4f shells, so it melted Lu in place of Yb, and only the DFT relaxation tells the two apart. There Yb is trivalent, with its 4f electrons held in the core, so their levels are left out of the gap. Our DFT code has no PAW file of Eu, Gd or Yb with 4f in the core, so VASP calculated these cells. The undoped ones are our DFT code's.", "check_against_measurements": "This method missed its check: for six elements, differences between mean shifts were 0.32 V off, where 0.25 was allowed and predicting no change gives 0.44. That supports a large change's direction, and not its size. The other quantities are unchecked. Measured with Sr alone, in other stacks: the most negative of five caps of unknown dose (Kirsch et al., Applied Physics Letters, 2008), whose shifts were 0.25 to 0.6 V in size (Sivasubramani et al., VLSI Symposium 2007). No measured shift was compared for Yb.", "limits": "There is no silicon channel, gate metal or fixed charge, and the layer was put at the interface by hand. The potentials have no explicit long-range electrostatics. PET-MAD's energies favour large dipoles more than r²SCAN's do, so it probably exaggerates differences between layers. The slab's free faces can set its gap. The melt's height is fixed by an assumed volume for each oxide, which the added thickness mostly repeats.", "note": "This is one small glass. Its step scatters from glass to glass by 0.6 to 1.2 V, depending on the layer, so only the mean of many is a prediction. A state's shares are of its weight inside VASP's PAW spheres, and another division would give other shares.", "zero_of_the_shifts": "The blank only adds HfO₂ to HfO₂, which should shift nothing, yet its vacuum step lies 0.26 ± 0.05 V from that of the stack with no layer, for an unknown cause. So the zero of these shifts is unsure by about that much, and those from the blank were mostly more negative than the measured ones.", "threshold_shift_of_all_cells_V": {"mean": -0.468, "standard_error": 0.078, "cells": 127, "mean_from_the_stack_with_no_layer": -0.205}, "r2SCAN": {"vacuum_step_hafnia_less_silica_eV": -0.516, "slab_gap_eV": 4.101, "highest_filled_state_shares": {"O": 0.88, "Si": 0.0, "Hf": 0.11, "Yb": 0.01, "Sr": 0.0}, "lowest_empty_state_shares": {"O": 0.14, "Si": 0.0, "Hf": 0.84, "Yb": 0.02, "Sr": 0.0}, "threshold_shift_V": -1.306, "largest_force_left_eV_per_angstrom": 0.177, "dopants": {"Sr": {"effective_coordination_number": 5.3, "oxygen_bond_angstrom": 2.578, "share_of_its_oxygens_on_Si": 0.75, "share_of_its_oxygens_on_Hf": 0.33}, "Yb": {"effective_coordination_number": 4.73, "oxygen_bond_angstrom": 2.162, "share_of_its_oxygens_on_Si": 0.64, "share_of_its_oxygens_on_Hf": 0.43}}, "Si_O_Si_bridges": 38, "oxygens_on_one_Si": 20, "O_O_bonds": 0}, "structure_from_the_learned_potentials": {"cell_angstrom": [10.5, 10.5, 29.0], "elements": "O O Si O O O O O O Si Si Si Si O O Si O Si O O O Si Si O O Si O O Si O O O O Si O Si Si O O Si O O O O O O O O Si O O O Si O O O O Si Si Si Si O Si Si O O O O O Si O O Hf O O Hf O Hf Hf O O O Hf Hf O O Hf O Hf O Hf O O O Hf O Hf O O O O O Hf O O O O O O O O O O O O O O O O Hf O O Hf Hf O O O Hf O O Hf Hf O O O Hf O O Hf Hf O Hf Hf Hf O O O O O Yb O O Yb O Sr Yb Yb O Yb O Sr Yb O", "tags": "1100100101001000111011101110101010011110011010010110010101100001001110102121212121212111222222121111122122221112111121111112112222112222122121221111111111111111111", "positions_angstrom": [[8.145, 5.315, 11.715], [4.464, 8.607, 9.979], [0.344, 5.976, 6.219], [9.718, 9.804, 5.408], [2.891, 2.172, 8.943], [4.152, 6.838, 7.906], [7.251, 0.693, 5.292], [5.607, 5.963, 10.734], [0.529, 8.757, 7.526], [4.186, 9.006, 11.598], [0.458, 9.596, 8.898], [3.5, 6.407, 6.479], [2.793, 5.806, 13.973], [6.832, 5.11, 6.769], [0.654, 3.058, 7.951], [5.507, 4.121, 6.638], [7.01, 10.452, 9.752], [9.301, 8.271, 10.921], [7.732, 5.372, 9.159], [6.113, 8.684, 7.912], [0.509, 4.052, 12.316], [4.234, 3.044, 9.359], [7.262, 6.029, 10.596], [4.323, 5.068, 6.022], [8.898, 8.97, 12.264], [1.791, 7.808, 10.932], [9.708, 10.354, 14.878], [5.189, 3.599, 8.146], [1.268, 2.037, 9.034], [5.562, 2.706, 5.766], [6.387, 6.426, 16.268], [8.28, 10.356, 7.495], [4.597, 0.024, 11.813], [6.818, 10.139, 8.178], [4.544, 0.043, 5.376], [0.892, 2.519, 12.123], [9.713, 1.441, 14.474], [1.387, 6.558, 13.533], [9.617, 9.276, 9.708], [5.759, 1.071, 5.929], [3.595, 9.379, 7.526], [0.597, 3.331, 17.846], [5.182, 2.281, 10.384], [9.48, 6.137, 7.149], [0.126, 2.179, 15.554], [8.721, 3.647, 7.499], [3.735, 7.748, 5.517], [1.653, 8.95, 9.786], [0.486, 8.895, 5.892], [5.372, 0.114, 17.982], [7.845, 7.578, 10.467], [1.92, 6.02, 6.697], [4.563, 8.34, 8.33], [10.252, 1.635, 12.936], [1.916, 9.595, 5.447], [3.63, 4.291, 10.213], [0.292, 7.362, 5.323], [4.006, 5.606, 11.066], [2.757, 1.535, 18.585], [8.717, 0.44, 6.024], [3.476, 9.358, 5.898], [0.119, 4.393, 5.74], [10.071, 3.192, 6.734], [6.879, 1.992, 13.732], [9.642, 1.796, 6.022], [0.574, 0.648, 8.522], [2.767, 6.586, 10.561], [2.641, 8.634, 12.076], [2.386, 2.14, 12.499], [8.234, 5.179, 7.636], [5.309, 8.259, 12.554], [5.866, 0.78, 7.525], [6.577, 5.912, 22.182], [1.335, 5.795, 17.937], [4.829, 7.026, 21.89], [4.968, 9.56, 19.54], [6.576, 4.539, 23.654], [9.83, 1.813, 18.459], [1.33, 3.249, 23.282], [2.445, 4.5, 14.838], [3.079, 4.54, 23.652], [3.496, 1.708, 17.187], [8.329, 8.499, 23.277], [1.301, 9.593, 19.562], [1.331, 9.754, 21.695], [4.721, 8.08, 17.986], [8.494, 4.422, 19.539], [8.106, 2.859, 18.462], [3.077, 5.912, 22.179], [3.078, 9.789, 23.654], [10.078, 0.666, 22.177], [10.078, 4.542, 23.654], [3.079, 2.099, 23.708], [6.579, 7.348, 23.706], [10.209, 7.121, 18.201], [1.33, 4.503, 21.698], [8.362, 6.343, 15.818], [4.592, 5.605, 18.12], [8.68, 5.643, 17.813], [6.524, 9.856, 15.66], [8.197, 2.097, 14.671], [8.327, 4.504, 21.699], [8.329, 3.248, 23.281], [9.946, 7.631, 16.224], [10.079, 2.1, 23.706], [3.078, 7.348, 23.704], [4.829, 1.777, 21.891], [10.079, 7.351, 23.705], [7.255, 0.857, 12.625], [10.133, 5.753, 19.966], [6.561, 8.254, 19.799], [8.327, 9.753, 21.694], [9.505, 5.078, 14.827], [9.954, 0.451, 20.052], [8.038, 8.144, 17.791], [3.22, 0.491, 19.834], [8.328, 7.028, 21.89], [10.095, 3.158, 20.068], [6.626, 5.355, 19.824], [4.853, 0.519, 16.139], [3.041, 8.426, 19.903], [6.654, 0.326, 20.129], [8.389, 9.396, 16.046], [6.578, 0.663, 22.181], [10.047, 8.482, 19.649], [2.96, 5.59, 20.053], [10.078, 9.792, 23.647], [1.33, 8.499, 23.278], [4.828, 9.75, 21.696], [1.33, 1.78, 21.891], [6.31, 6.831, 18.255], [1.192, 4.342, 19.513], [4.829, 4.501, 21.696], [6.579, 2.098, 23.707], [6.579, 9.79, 23.652], [4.829, 8.496, 23.28], [7.812, 7.863, 14.696], [8.328, 1.779, 21.89], [3.078, 0.663, 22.182], [3.055, 6.984, 18.487], [1.328, 7.028, 21.889], [8.186, 9.608, 19.509], [10.078, 5.914, 22.182], [4.829, 3.248, 23.279], [2.83, 2.986, 19.371], [3.85, 9.589, 15.338], [3.565, 6.925, 14.867], [5.468, 1.649, 14.524], [0.636, 2.225, 10.506], [4.424, 2.029, 12.403], [0.185, 7.322, 11.164], [1.477, 8.338, 17.908], [0.724, 4.117, 15.873], [3.764, 5.403, 12.657], [7.562, 2.515, 10.713], [10.017, 5.679, 12.815], [5.401, 8.022, 14.85], [1.305, 0.787, 18.34], [6.913, 9.59, 11.687], [6.366, 3.181, 12.771], [1.617, 8.638, 14.962], [4.641, 4.195, 19.587], [8.786, 0.119, 17.744]]}, "structure_after_r2SCAN": {"cell_angstrom": [10.5, 10.5, 29.0], "elements": "O O Si O O O O O O Si Si Si Si O O Si O Si O O O Si Si O O Si O O Si O O O O Si O Si Si O O Si O O O O O O O O Si O O O Si O O O O Si Si Si Si O Si Si O O O O O Si O O Hf O O Hf O Hf Hf O O O Hf Hf O O Hf O Hf O Hf O O O Hf O Hf O O O O O Hf O O O O O O O O O O O O O O O O Hf O O Hf Hf O O O Hf O O Hf Hf O O O Hf O O Hf Hf O Hf Hf Hf O O O O O Yb O O Yb O Sr Yb Yb O Yb O Sr Yb O", "tags": "1100100101001000111011101110101010011110011010010110010101100001001110102121212121212111222222121111122122221112111121111112112222112222122121221111111111111111111", "positions_angstrom": [[8.246, 5.22, 11.591], [4.43, 8.601, 9.962], [0.344, 5.976, 6.219], [9.718, 9.804, 5.408], [2.932, 2.146, 8.883], [4.152, 6.838, 7.906], [7.251, 0.693, 5.292], [5.636, 5.917, 10.705], [0.529, 8.757, 7.526], [4.141, 8.987, 11.581], [0.458, 9.596, 8.898], [3.5, 6.407, 6.479], [2.851, 5.657, 13.959], [6.832, 5.11, 6.769], [0.654, 3.058, 7.951], [5.507, 4.121, 6.638], [7.003, 10.427, 9.746], [9.295, 8.294, 10.923], [7.729, 5.413, 9.126], [6.113, 8.684, 7.912], [0.552, 3.664, 12.722], [4.237, 3.044, 9.351], [7.28, 5.997, 10.584], [4.323, 5.068, 6.022], [8.906, 9.112, 12.189], [1.775, 7.798, 10.923], [9.808, 9.991, 14.624], [5.189, 3.599, 8.146], [1.311, 2.037, 8.996], [5.562, 2.706, 5.766], [6.278, 6.18, 15.884], [8.28, 10.356, 7.495], [4.625, -0.019, 11.803], [6.818, 10.139, 8.178], [4.544, 0.043, 5.376], [0.997, 2.253, 12.075], [9.898, 1.039, 14.154], [1.427, 6.315, 13.433], [9.602, 9.215, 9.645], [5.759, 1.071, 5.929], [3.595, 9.379, 7.526], [0.386, 3.173, 17.338], [5.207, 2.314, 10.38], [9.48, 6.137, 7.149], [0.498, 1.741, 15.064], [8.721, 3.647, 7.499], [3.735, 7.748, 5.517], [1.648, 8.944, 9.783], [0.486, 8.895, 5.892], [5.333, -0.138, 17.574], [7.837, 7.554, 10.546], [1.92, 6.02, 6.697], [4.563, 8.34, 8.33], [10.37, 1.158, 12.582], [1.916, 9.595, 5.447], [3.61, 4.299, 10.175], [0.292, 7.362, 5.323], [4.032, 5.595, 11.045], [2.663, 1.313, 18.161], [8.717, 0.44, 6.024], [3.476, 9.358, 5.898], [0.119, 4.393, 5.74], [10.071, 3.192, 6.734], [7.064, 1.999, 13.619], [9.642, 1.796, 6.022], [0.574, 0.648, 8.522], [2.766, 6.576, 10.578], [2.591, 8.641, 12.071], [2.518, 1.899, 12.34], [8.234, 5.179, 7.636], [5.223, 8.146, 12.472], [5.866, 0.78, 7.525], [6.486, 5.663, 21.681], [1.262, 5.592, 17.483], [4.737, 6.776, 21.39], [4.878, 9.271, 19.079], [6.485, 4.29, 23.153], [9.73, 1.601, 18.034], [1.239, 2.999, 22.781], [2.636, 4.28, 14.731], [2.988, 4.29, 23.152], [3.499, 1.55, 16.83], [8.237, 8.249, 22.777], [1.211, 9.356, 19.064], [1.24, 9.504, 21.194], [4.7, 7.844, 17.496], [8.397, 4.191, 19.077], [8.009, 2.644, 17.997], [2.986, 5.663, 21.679], [2.986, 9.54, 23.153], [9.987, 0.416, 21.677], [9.987, 4.292, 23.154], [2.987, 1.849, 23.208], [6.487, 7.099, 23.206], [10.158, 6.865, 17.753], [1.238, 4.254, 21.197], [8.215, 6.119, 15.413], [4.54, 5.38, 17.684], [8.459, 5.525, 17.447], [6.487, 9.716, 15.22], [8.454, 1.824, 14.453], [8.235, 4.254, 21.198], [8.237, 2.999, 22.781], [9.779, 7.396, 15.839], [9.987, 1.851, 23.205], [2.986, 7.098, 23.204], [4.737, 1.528, 21.391], [9.987, 7.102, 23.205], [7.181, 0.884, 12.436], [10.038, 5.512, 19.481], [6.471, 7.991, 19.387], [8.235, 9.504, 21.193], [9.438, 4.864, 14.536], [9.871, 0.205, 19.578], [7.844, 8.012, 17.341], [3.131, 0.247, 19.373], [8.236, 6.778, 21.39], [10.011, 2.926, 19.605], [6.529, 5.083, 19.394], [4.859, 0.395, 15.791], [2.954, 8.182, 19.356], [6.578, 0.079, 19.658], [8.312, 9.165, 15.672], [6.487, 0.413, 21.681], [9.966, 8.252, 19.145], [2.862, 5.361, 19.544], [9.986, 9.542, 23.147], [1.238, 8.249, 22.777], [4.737, 9.501, 21.196], [1.238, 1.53, 21.39], [6.266, 6.568, 17.865], [1.09, 4.126, 19.022], [4.738, 4.252, 21.195], [6.488, 1.849, 23.207], [6.488, 9.54, 23.152], [4.738, 8.247, 22.78], [7.673, 7.645, 14.306], [8.237, 1.53, 21.39], [2.987, 0.413, 21.681], [3.006, 6.746, 17.927], [1.237, 6.779, 21.389], [8.087, 9.382, 19.04], [9.986, 5.664, 21.681], [4.738, 2.998, 22.779], [2.665, 2.758, 18.944], [3.812, 9.528, 14.964], [3.456, 6.8, 14.948], [5.651, 1.708, 14.434], [0.712, 2.375, 10.448], [4.568, 1.995, 12.394], [0.172, 7.317, 11.168], [1.381, 8.136, 17.406], [0.722, 3.771, 15.296], [3.857, 5.382, 12.638], [7.615, 2.447, 10.576], [10.119, 5.452, 12.636], [5.322, 7.864, 14.694], [1.217, 0.582, 17.874], [6.858, 9.53, 11.681], [6.63, 3.265, 12.74], [1.562, 8.576, 14.775], [4.52, 3.945, 19.103], [8.703, -0.074, 17.304]]}, "run_times": ["melt and quench of 2 cells with the learned potential PET-MAD, 64 runs (163 atoms): 2,283 to 5,986 s each on 4 vCPUs (AMD EPYC, Intel Xeon).", "r²SCAN relaxation in VASP, 127 runs (163 atoms): 1,312 to 5,011 s each on 16 vCPUs (AMD EPYC, Intel Xeon).", "HSE06 single point in VASP, 4 runs (163 atoms): 970 to 1,998 s each on 16 vCPUs (AMD EPYC)."]}